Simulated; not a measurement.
{"formula": "Cs2SeBr4Cl2", "space_group": "I4/mmm", "property": "phonon spectrum", "method": {"name": "harmonic phonons by finite displacements in r²SCAN+rVV10", "program": "The DFT code for the forces and phonopy 4.13 for the interpolation, with our own scripts for the force constants and sums", "known_error": "In our tests of r²SCAN on insulators without moments, the highest optical frequency at Γ, without any longitudinal shift, was typically 1.3% from the measured one (91 crystals) and the entropy at 298 K 1.2% (62), with nine in ten within about 6 and 4%, but one soft polar mode was 30% too low."}, "notes": ["The force constants are from frozen waves at 4 distinct wavevectors, on a superlattice that is at least 14 Å across.", "The LO–TO splitting is from Born charges and ε∞ found by perturbation theory with r²SCAN.", "The optical frequencies at Γ are without the shift of the longitudinal modes.", "The sums over the modes are given whether or not the crystal survives to each temperature, and leave out anharmonicity and thermal expansion.", "An instability between the calculated wavevectors could be missed, as could a weak one to a uniform strain.", "The Debye temperature is that of a Debye spectrum with the same mean frequency, and can lie far from the usual one, which rests on the sound waves.", "The dispersion's lines are in the reciprocal axes of the conventional cell, and run from Γ up to the wave that doubles the primitive cell. A point with * is interpolated, which is least sure for the lowest branches, and can make a real mode imaginary. At ζ = 0 the longitudinal modes have their shift for that direction.", "Wavevectors q are in the reciprocal axes of the conventional cell.", "The remaining notes are on the crystal's structure and ground state.", "The gap of a halide in r²SCAN+rVV10 is typically 25 to 35% too narrow, by our tests."], "values": {"has_imaginary_modes": false, "highest_frequency_cm-1": 291, "optical_frequencies_at_gamma_cm-1": [41, 41, 48, 53, 60, 60, 62, 62, 72, 80, 92, 92, 110, 121, 127, 127, 131, 131, 145, 160, 222, 222, 246, 247], "highest_longitudinal_frequency_at_gamma_cm-1": 291, "frequencies_at_zone_boundary_cm-1": {"q = (1/2, 0, 1/2)": [27, 27, 39, 43, 54, 55, 58, 59, 64, 64, 66, 70, 82, 87, 96, 104, 120, 121, 129, 131, 131, 149, 160, 200, 216, 247, 267], "q = (1/2, 1/2, 0)": [33, 39, 42, 42, 51, 55, 58, 60, 62, 66, 71, 74, 85, 90, 92, 100, 121, 124, 127, 128, 132, 152, 158, 213, 219, 241, 247], "q = (0, 0, 1)": [41, 41, 46, 46, 49, 55, 55, 58, 59, 66, 66, 74, 82, 93, 93, 107, 122, 124, 124, 128, 128, 145, 163, 219, 219, 246, 250]}, "dispersion_cm-1": {"(ζ, 0, 0)": {"ζ = 0": [0, 0, 0, 41, 41, 48, 53, 60, 62, 62, 70, 72, 80, 92, 92, 110, 121, 127, 128, 131, 131, 145, 160, 222, 246, 247, 253], "ζ = 1/2*": [26, 34, 39, 48, 48, 49, 55, 58, 66, 66, 67, 71, 82, 86, 96, 104, 121, 122, 129, 130, 130, 149, 160, 200, 232, 243, 256], "ζ = 1": [41, 41, 46, 46, 49, 55, 55, 58, 59, 66, 66, 74, 82, 93, 93, 107, 122, 124, 124, 128, 128, 145, 163, 219, 219, 246, 250]}, "(ζ, ζ, 0)": {"ζ = 0": [0, 0, 0, 41, 41, 48, 53, 60, 62, 62, 70, 72, 80, 92, 92, 110, 121, 127, 128, 131, 131, 145, 160, 222, 246, 247, 253], "ζ = 1/4*": [23, 23, 38, 40, 45, 49, 57, 60, 62, 64, 67, 73, 82, 91, 92, 106, 121, 125, 127, 130, 132, 148, 161, 217, 233, 243, 250], "ζ = 1/2": [33, 39, 42, 42, 51, 55, 58, 60, 62, 66, 71, 74, 85, 90, 92, 100, 121, 124, 127, 128, 132, 152, 158, 213, 219, 241, 247]}, "(0, 0, ζ)": {"ζ = 0": [0, 0, 0, 41, 41, 48, 53, 60, 60, 62, 62, 80, 83, 92, 92, 110, 121, 127, 127, 131, 131, 145, 160, 222, 222, 247, 291], "ζ = 1/2*": [25, 25, 40, 47, 47, 49, 54, 54, 56, 65, 65, 78, 81, 92, 92, 108, 120, 126, 126, 129, 129, 145, 160, 220, 220, 246, 274], "ζ = 1": [41, 41, 46, 46, 49, 55, 55, 58, 59, 66, 66, 74, 82, 93, 93, 107, 122, 124, 124, 128, 128, 145, 163, 219, 219, 246, 250]}}, "density_of_states": {"bin_width_cm-1": 20, "percent_of_modes": [1, 8, 20, 16, 11, 4, 18, 6, 1, 0, 6, 2, 6, 1, 0]}, "mean_frequency_cm-1": 106, "mean_frequency_by_element_cm-1": {"Cs": 55, "Se": 178, "Br": 95, "Cl": 144}, "debye_temperature_of_the_mean_frequency_K": 204, "widest_gap_cm-1": 37, "branch_groups": [{"branches": 16, "range_cm-1": [0, 110], "kinetic_energy_percent": {"Br": 51, "Cs": 37}}, {"branches": 5, "range_cm-1": [120, 133], "kinetic_energy_percent": {"Cl": 63, "Br": 31}}, {"branches": 2, "range_cm-1": [145, 163], "kinetic_energy_percent": {"Br": 97}}, {"branches": 4, "range_cm-1": [200, 291], "kinetic_energy_percent": {"Se": 52, "Cl": 39}}], "zero_point_energy_meV_per_atom": 19.8, "vibrational_free_energy_meV_per_atom": {"50 K": 18, "100 K": 10, "200 K": -22, "298 K": -64, "600 K": -240, "1000 K": -532}, "vibrational_entropy_J_per_K_mol_atoms": {"50 K": 9.9, "100 K": 21.7, "200 K": 37.0, "298 K": 46.5, "600 K": 63.7, "1000 K": 76.3}, "isochoric_heat_capacity_J_per_K_mol_atoms": {"50 K": 13.6, "100 K": 20.1, "200 K": 23.4, "298 K": 24.2, "600 K": 24.8, "1000 K": 24.9}, "isochoric_specific_heat_at_298_K_J_per_g_K": 0.297, "mean_on_site_force_constant_N_per_m": {"Cs": 27, "Se": 175, "Br": 52, "Cl": 52}, "rms_displacement_along_one_axis_at_298_K_Å": {"Cs": 0.164, "Se": 0.132, "Br": 0.157, "Cl": 0.166}, "rms_displacement_along_one_axis_at_0_K_Å": {"Cs": 0.051, "Se": 0.044, "Br": 0.054, "Cl": 0.066}, "rms_displacement_by_axis_at_298_K_Å": {"Cs": {"c": 0.155, "perpendicular to c": 0.169}, "Se": {"c": 0.134, "perpendicular to c": 0.131}, "Br": {"c": 0.174, "perpendicular to c": 0.149}, "Cl": {"c": 0.135, "perpendicular to c": 0.179}}}, "structure": {"cell": {"a": 7.415, "c": 10.645}, "sites": [["Cs", "4d", 0, 0.5, 0.25], ["Se", "2a", 0, 0, 0], ["Br", "8h", 0.2467, 0.2467, 0], ["Cl", "4e", 0, 0, 0.2281]], "relaxed_in": "r²SCAN+rVV10", "starting_structure": "a calculated one from the Alexandria database"}, "ground_state": {"method": "r²SCAN+rVV10", "program": "dft", "energy_above_hull_meV_per_atom": 4, "magnetic_order": "none"}, "notes_on_the_results": {"notes": ["The zone's boundary is listed only where a wave doubles the cell. The softest mode there has 41% of its kinetic energy on Cs, 41% on Br and 11% on Se."]}, "run_times": {"this_property": ["r²SCAN+rVV10 single point (9 atoms, 128 k-points): 16 s on 4 vCPUs (Intel Xeon).", "r²SCAN+rVV10 single point, 25 runs: from 12 s (9 atoms, 128 k-points) to 33 s (18 atoms, 64 k-points) on 16 vCPUs (Intel Xeon), summing to 8.8 min.", "r²SCAN DFPT permittivity and Born charges with their ground state (9 atoms, 75 k-points, further k-points of its own for the field's response): 16 s on 16 vCPUs (Intel Xeon).", "phonopy, phonon spectrum and thermal properties from given force constants (9 atoms): 2 s on 4 vCPUs (AMD EPYC).", "phonopy, phonon density of states from given force constants (9 atoms): 2 s on 4 vCPUs (AMD EPYC).", "phonopy, phonon dispersion from given force constants (9 atoms): 3 s on 4 vCPUs (AMD EPYC).", "Together these used 2.4 vCPU-hours."]}}